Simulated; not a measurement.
{"formula": "Ca3PdSi3", "space_group": "Cmcm", "property": "orbital make-up of the electronic states", "method": {"name": "r²SCAN, with Löwdin's projections of the states", "program": "our DFT code", "known_error": "In our tests on 61 crystals, our DFT code and VASP agreed within 0.05 eV on a centre and 1 point on a share nine times in ten, but another choice of orbitals often changes a share by 10 to 60% of itself, and typically moves a centre by 0.1 eV, or by 0.3 for an early metal's d and 0.7 for a metal's p."}, "notes": ["Our DFT code projects the states on free atoms' orbitals, made orthogonal by Löwdin's method, and our own script averages over energy, so counts and shares are approximate.", "A shell's centre is the mean energy of the middle 80% of its filled states, over all its element's atoms, and its marks are the means around their 10% and 90% points. Its count includes its share of the bonds, so a formally empty shell has one too.", "Energies are from the Fermi level, and states are counted down to −12 eV, or −17 for Si 3p. A shell may have gaps between its marks, so its centre is a mean and needn't be a level. Weight in a distant band can pull a mark far out, and the centre too.", "Densities of states are of both spins, and are converged to about 5%, except beside narrow peaks and in dips. Those at the Fermi level are averaged over about 0.1 eV, so beside a steep edge they take in its tail.", "The rest of the states lies in shells that aren't named, such as most elements' outer s, or in no orbital, as between the atoms. Most metals' empty p shells aren't projected on, so their neighbours' counts and shares take in part of that weight.", "The empty d shell of Ca is projected on for the shares, and not for the counts.", "The d shell of Ca is wide enough to take in part of the neighbours' states, so its weight at the Fermi level can be too high."], "structure": {"cell": {"a": 4.234, "b": 10.673, "c": 13.274}, "sites": [["Ca", "4c", 0, 0.0123, 0.25], ["Ca", "8f", 0, 0.276, 0.6038], ["Pd", "4a", 0, 0, 0], ["Si", "4c", 0, 0.3104, 0.25], ["Si", "8f", 0, 0.4346, 0.0909]], "relaxed_in": "r²SCAN", "starting_structure": "a calculated one from the Alexandria database"}, "values": {"filled_shells": {"Pd 4d": {"electrons_per_atom": 9.4, "centre_eV": -3.52, "lower_mark_eV": -4.8, "upper_mark_eV": -2.3}, "Si 3p": {"electrons_per_atom": 3.6, "centre_eV": -2.5, "lower_mark_eV": -6.0, "upper_mark_eV": -0.6}}, "states_at_the_fermi_level_per_eV_per_atom": 0.29, "mean_states_per_eV_per_atom_in_ranges_from_the_fermi_level": {"−1.5 to 0 eV": 0.5, "−0.3 to 0 eV": 0.27, "0 to 0.3 eV": 0.27, "0 to 1.5 eV": 0.43}, "shares_at_the_fermi_level_percent": {"Si 3p": 40, "Ca 3d": 33, "Pd 4d": 8, "the rest": 20}, "states_at_the_fermi_level_per_eV_per_atom_of_its_element": {"Ca 3d": 0.22, "Pd 4d": 0.16, "Si 3p": 0.27}}, "ground_state": {"method": "r²SCAN", "program": "our DFT code", "energy_above_hull_meV_per_atom": 43, "magnetic_order": "none"}, "notes_on_the_results": {"notes": ["Within 1.5 eV of the Fermi level the density of states, per eV and atom and averaged over about 0.1 eV, is highest (0.75) at −1.00 eV. It stays above half of that from −1.93 to −0.33 eV, which reaches beyond those 1.5 eV. Within 1.5 eV of the Fermi level it is lowest (0.25) at −0.15 eV."]}, "run_times": {"this_property": ["Our DFT code, r²SCAN single point with density of states, 2 runs (14 atoms, 243 k-points, 1,445-point k-mesh for the density of states): 21 to 55 s each on 16 vCPUs.", "Of these, the runs added for the analysis of the shells (methods run: r²SCAN) used 5.6 vCPU-minutes.", "Of these, the runs added for the analysis of the Fermi level (methods run: r²SCAN) used 15 vCPU-minutes.", "A calculation may also rest on runs that weren't added for it."]}}